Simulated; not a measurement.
{"material": "amorphous Ge₂₆Se₇₄", "nominal_atomic_percent": {"Ge": 26.0, "Se": 74.0}, "how_its_cells_were_made": "A learned potential (a NEP) cooled 6 melts of about 100 atoms (starting temperature 1200 K) at 0.7 K/ps, under 0.3 GPa, and another, PET-MAD, annealed them. VASP, in r²SCAN+rVV10 without spin, then relaxed each glass's atoms and volume at 0 K. The melts were cooled under a load, which was chosen to bring six trial glasses near their measured densities. So fast a quench leaves more disorder than a real glass has, and the composition may really crystallise or unmix.", "cell": "Number 2 of 6. One cell's values scatter about the glass's.", "atoms_in_the_cell": {"Ge": 26, "Se": 74}, "structure": {"method": "A learned potential's quench, last relaxed in r²SCAN+rVV10 by our DFT code.", "cubic_cell_side_angstrom": 14.483, "positions_angstrom": {"Ge": [[7.35, 4.87, 14.41], [5.97, 3.25, 6.06], [9.13, 9.58, 14.06], [10.2, 13.26, 0.28], [1.9, 5.1, 12.28], [2.27, 13.73, 8.83], [0.47, 0.95, 3.55], [12.22, 10.29, 12.06], [12.65, 1.36, 1.09], [13.83, 7.42, 13.68], [9.51, 2.17, 14.38], [4.79, 12.06, 10.89], [7.3, 0.57, 5.72], [5.85, 11.3, 14.28], [8.4, 11.52, 6.7], [12.45, 7.21, 10.3], [1.58, 1.87, 11.06], [3.74, 6.09, 5.29], [0.69, 12.62, 5.79], [14.01, 7.96, 2.85], [9.46, 3.14, 6.58], [2.08, 9.33, 4.93], [5.82, 8.7, 6.8], [2.68, 12.73, 0.89], [11.64, 8.38, 4.72], [11.76, 4.95, 8.47]], "Se": [[6.8, 9.21, 13.73], [6.47, 12.16, 1.91], [8.63, 0.32, 1.1], [5.85, 5.91, 1.46], [10.45, 11.66, 5.5], [9.08, 4.03, 1.32], [1.43, 14.42, 12.44], [10.5, 13.84, 8.82], [2.63, 11.21, 11.57], [5.71, 7.32, 4.83], [13.59, 7.01, 4.99], [8.65, 7.86, 2.54], [3.96, 10.69, 4.65], [6.5, 1.64, 7.73], [9.18, 2.76, 8.94], [8.7, 12.23, 8.97], [6.5, 5.14, 11.1], [8.13, 9.14, 6.66], [8.24, 2.3, 12.38], [11.77, 2.23, 13.57], [1.62, 11.52, 9.42], [1.05, 4.12, 4.54], [4.01, 4.27, 6.83], [6.84, 12.77, 5.36], [5.86, 1.73, 4.22], [11.44, 2.94, 9.66], [1.36, 7.4, 12.39], [2.75, 13.56, 6.51], [9.94, 9.71, 11.85], [1.68, 8.9, 2.63], [11.43, 4.41, 6.19], [2.29, 7.51, 6.47], [2.69, 5.24, 3.32], [6.07, 13.05, 12.68], [13.88, 5.92, 8.89], [9.96, 6.77, 4.11], [11.86, 2.81, 2.78], [4.38, 14.17, 9.8], [6.11, 10.55, 9.78], [13.49, 9.76, 14.0], [10.38, 6.72, 9.25], [3.79, 2.71, 10.69], [10.25, 13.35, 12.38], [12.79, 1.46, 4.46], [9.88, 7.52, 0.51], [4.12, 6.53, 0.04], [6.91, 5.93, 9.0], [13.23, 13.71, 6.61], [12.29, 9.59, 2.8], [9.58, 1.08, 5.39], [13.23, 9.43, 10.1], [3.12, 4.93, 10.26], [5.19, 7.57, 8.81], [12.46, 12.68, 12.08], [11.4, 9.83, 6.61], [0.29, 10.33, 6.12], [3.58, 10.65, 14.4], [12.1, 6.35, 12.49], [12.63, 12.93, 8.82], [13.82, 6.21, 1.23], [0.69, 13.06, 3.47], [9.59, 11.17, 1.27], [0.14, 3.52, 12.0], [8.14, 6.19, 12.6], [0.53, 1.6, 1.27], [3.35, 0.03, 13.75], [2.02, 2.01, 5.0], [0.69, 1.05, 9.04], [4.64, 13.64, 2.09], [4.51, 10.66, 6.95], [6.28, 2.93, 13.53], [7.84, 4.69, 5.78], [2.98, 4.43, 14.27], [12.27, 13.51, 1.39]]}}, "density": {"method": "The volume that VASP's r²SCAN+rVV10 gave after the learned potential's quench.", "known_error": "It was about 4% under the measured density in 32 chalcogenide glasses and films.", "g_per_cm3": 4.23}, "thermal_conductivity": {"method": "Calculated by the harmonic theory of Allen and Feldman, in r²SCAN+rVV10 without spin, by our plane-wave PAW DFT code. That relaxed the cell's atoms again at its volume, to 0.003 eV/Å, and found its force constants by perturbation theory, at 300 eV and Γ. They were interpolated to 4×4×4 wavevectors. The long-ranged forces of the Born charges are left out in this cell, where the filled and empty levels at that k-point, which may be a defect's, lie within 0.5 eV, and the levels there are smeared by 0.05 eV. A mode's diffusivity sums its couplings to the others by the heat flux, and we gave that sum's delta function a Gaussian's standard deviation of 0.39 meV, which is four spacings of the lower half of the modes. The modes have Bose–Einstein statistics, and the structure is frozen at every temperature. Anharmonicity, the long free paths of sound waves, any electrons' heat and a film's interfaces are left out.", "known_error": "It usually reads low, and it failed its check on changes. For about 35 chalcogenide glasses and films at room temperature, it gave a median of about 0.75 of the measured value, and 0.6 to 1.15 for eight in ten. Most bulk selenides read about 0.7, as did Ge₂Sb₂Te₅, the best-measured film, while one laboratory's films and two Te-rich glasses mostly read high. It followed the changes among bulk Ge–Ga–Se glasses, but among like tellurides it did worse than assuming none. Other temperatures are unchecked, and many such glasses soften or crystallise below 600 K.", "at_300_k_w_per_m_k": 0.151, "along_x_y_and_z_at_300_k_w_per_m_k": [0.148, 0.178, 0.126], "by_temperature_w_per_m_k": {"100 K": 0.134, "150 K": 0.143, "200 K": 0.147, "250 K": 0.149, "300 K": 0.151, "400 K": 0.152, "500 K": 0.152, "600 K": 0.153}}, "run_times": ["r²SCAN+rVV10 relaxation, perturbation theory and Allen–Feldman sums in our DFT code (100 atoms): 1,151 s on 16 vCPUs (AMD EPYC)."]}